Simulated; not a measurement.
{"formula": "U4Pd11Ga20", "space_group": "C2/m", "property": "relaxed structure and formation energy", "method": {"name": "r²SCAN", "program": "dft", "known_error": "On compounds of Pa to Cm in our tests, with or without rVV10, it missed over 50 measured formation enthalpies by 0.07 to 0.08 eV per atom and 147 volumes by 2.2% on average. Its competing phases and elements may have used any of our builds. Put on one zero, their energies agreed within 0.13 meV per atom in nine of ten, but about one magnetic run in fifty ended in another state."}, "notes": ["A learned potential took the relaxation's first steps, and DFT finished it. No distortion of lower symmetry was looked for, except any that an order of spins or orbitals brings, so the crystal may be unstable against one.", "The values with spin–orbit coupling rest on a further run, with no atom moved and the spins started along c. All the others leave it out. With Pa to Cm we haven't tested the coupling's effect on the formation energy against measurement, and it can differ much between functionals and between programs.", "The hull is built from a list of measured and predicted phases of these elements, in the same method. Most of those were relaxed by a learned potential and then loosely by DFT, which in a few left the potential's cell as it was.", "In our tests the cohesive energies of 22 transition metals missed by 0.4 eV per atom on average, and a compound carries its elements' errors in proportion.", "In our tests the cohesive energies of Th to Cm missed by up to 1 eV per atom.", "The states at the Fermi level are averaged over about 0.1 eV.", "A label such as U1 counts that element's sites, in the structure's order.", "Our list of phases has no other structure of this formula, so none was compared.", "A partly filled 5f shell has several states in r²SCAN, and a calculation can end in one that is up to 0.1 eV per atom above the lowest, with another gap and another ranking of the magnetic orders. In our tests, r²SCAN's volumes for metals with moments on uranium ran from 4% too small to 7% too large.", "The moments on uranium are the spins alone, without the orbital moment, which opposes the spin and is usually as large or larger. The real moments on uranium, and their order, may be quite different, and in many such metals they vanish.", "Uranium has no stable isotope, so this crystal is radioactive.", "DFT can miss strong correlation in the 5f bands of uranium, so the real states at the Fermi level may be quite different.", "r²SCAN can give a metal moments that are too large, or that the real one lacks, and can choose the wrong order."], "structure": {"cell": {"a": 21.392, "b": 4.32, "c": 15.774, "beta": 124.64}, "sites": [["U", "4i", 0.2772, 0, 0.6822], ["U", "4i", 0.3808, 0, 0.1658], ["Pd", "2a", 0, 0, 0], ["Pd", "4i", 0.0052, 0, 0.6842], ["Pd", "4i", 0.156, 0, 0.3927], ["Pd", "4i", 0.2607, 0, 0.8913], ["Pd", "4i", 0.3668, 0, 0.3907], ["Pd", "4i", 0.4736, 0, 0.874], ["Ga", "4i", 0.0441, 0, 0.8774], ["Ga", "4i", 0.1025, 0, 0.5035], ["Ga", "4i", 0.1102, 0, 0.1951], ["Ga", "4i", 0.1338, 0, 0.7026], ["Ga", "4i", 0.2005, 0, 0.9988], ["Ga", "4i", 0.2437, 0, 0.2008], ["Ga", "4i", 0.3016, 0, 0.4934], ["Ga", "4i", 0.3963, 0, 0.9524], ["Ga", "4i", 0.4336, 0, 0.6925], ["Ga", "4i", 0.4955, 0, 0.4125]], "relaxed_in": "r²SCAN", "before_relaxation": {"source": "a calculated one from the Materials Project", "space_group": "C2/m", "cell": {"a": 21.753, "b": 4.2, "c": 16.295, "beta": 124.92}, "sites": [["U", "4i", 0.2718, 0, 0.6777], ["U", "4i", 0.3783, 0, 0.1625], ["Pd", "2a", 0, 0, 0], ["Pd", "4i", 0.0031, 0, 0.6848], ["Pd", "4i", 0.156, 0, 0.3879], ["Pd", "4i", 0.2587, 0, 0.8879], ["Pd", "4i", 0.3689, 0, 0.393], ["Pd", "4i", 0.471, 0, 0.8726], ["Ga", "4i", 0.0433, 0, 0.8773], ["Ga", "4i", 0.1065, 0, 0.4998], ["Ga", "4i", 0.1136, 0, 0.194], ["Ga", "4i", 0.1317, 0, 0.703], ["Ga", "4i", 0.2002, 0, 0.9995], ["Ga", "4i", 0.2486, 0, 0.2082], ["Ga", "4i", 0.2991, 0, 0.4895], ["Ga", "4i", 0.3966, 0, 0.9539], ["Ga", "4i", 0.4329, 0, 0.6972], ["Ga", "4i", 0.4968, 0, 0.4151]]}}, "values": {"formation_energy_eV_per_atom": -0.57, "energy_above_hull_meV_per_atom": 10, "cohesive_energy_eV_per_atom": 4.11, "band_gap_eV": 0.0, "states_at_fermi_level_per_eV_per_atom": 0.38, "unenhanced_sommerfeld_coefficient_mJ_per_K2_per_mol_of_atoms": 0.9, "density_g_per_cm3": 9.74, "volume_Å3_per_atom": 17.13, "magnetic_order": "antiferromagnetic", "kind_of_order_is_decided_in_this_method": true, "net_moment_μB_per_formula_unit": 0.0, "formation_energy_with_spin_orbit_eV_per_atom": -0.565, "band_gap_with_spin_orbit_eV": 0.0, "states_at_fermi_level_with_spin_orbit_per_eV_per_atom": 0.42, "dimensions_of_bonding": 3, "is_polar": false, "nearest_neighbours_Å": {"Pd–Ga": 2.48, "U–Ga": 2.99}, "neighbours": {"U1 and U2": "11 Ga at 2.99 to 3.57 Å and 6 Pd at 3.11 to 3.56 Å", "Pd1": "8 Ga (2 at 2.59, 2 at 2.60 and 4 at 2.87 Å) and 4 Pd at 2.77 Å", "Pd2 and Pd3": "7 Ga at 2.51 to 2.69 Å, 1 Pd at 2.94 Å and 2 U at 3.11 to 3.17 Å", "Pd4": "7 Ga at 2.48 to 2.65 Å and 2 U at 3.40 Å", "Pd5": "8 Ga at 2.57 to 2.81 Å and 2 U at 3.38 Å", "Pd6": "7 Ga at 2.48 to 2.62 Å and 2 Pd at 2.77 Å", "Ga1 and Ga3": "4 Pd at 2.59 to 2.68 Å, 4 Ga at 2.75 to 3.12 Å and 2 U at 2.99 Å", "Ga2": "4 Pd (1 at 2.51 and 3 at 2.58 Å), 5 Ga (1 at 2.81, 2 at 2.87 and 2 at 2.96 Å) and 1 U at 3.15 Å", "Ga4 and Ga7": "4 Pd at 2.57 to 2.67 Å, 5 Ga at 2.78 to 3.18 Å and 3 U at 3.13 to 3.30 Å", "Ga5 and Ga6": "3 Pd at 2.57 to 2.65 Å, 4 Ga at 2.75 to 3.05 Å and 3 U at 3.03 to 3.28 Å", "Ga8": "5 Pd at 2.48 to 2.87 Å, 8 Ga at 3.10 to 3.37 Å and 2 U at 3.51 and 3.57 Å", "Ga9": "5 Pd (1 at 2.48 and 4 at 2.69 Å), 2 Ga at 2.78 and 2.81 Å and 2 U at 3.26 and 3.27 Å [4 more Ga at 3.25 to 3.31 Å]", "Ga10": "4 Pd (1 at 2.57, 2 at 2.64 and 1 at 2.81 Å), 6 Ga at 2.65 to 3.15 Å and 1 U at 3.21 Å"}, "lowest_mixture_of_other_formulas": [{"formula": "PdGa", "space_group": "P2_13", "share_of_atoms": 0.54, "formation_energy_eV_per_atom": -0.656, "structure_is_from": "the Materials Project"}, {"formula": "U4PdGa12", "space_group": "Im-3m", "share_of_atoms": 0.397, "formation_energy_eV_per_atom": -0.476, "structure_is_from": "the Materials Project"}, {"formula": "UPdGa", "space_group": "P6_3/mmc", "share_of_atoms": 0.062, "formation_energy_eV_per_atom": -0.577, "structure_is_from": "Alexandria"}], "energy_above_that_mixture_meV_per_atom": 10}, "notes_on_the_results": {"notes": ["The formation energy is relative to α-U, fcc Pd (ferromagnetic in r²SCAN, unlike the real metal; the moments lower that metal by about 10 meV per Pd atom) and α-Ga.", "The relaxed crystal is itself among the listed phases, one from the Materials Project, and the Materials Project or the COD lists a sample in its space group."]}, "run_times": {"relaxation_and_ground_state": ["The learned potential PET-OMat, first guess at the structure, which DFT may not use (35 atoms): 9 s on 4 vCPUs (Intel Xeon).", "r²SCAN single point, 16 runs (spin-polarised): from 89 s (35 atoms, 24 k-points) to 27 min (35 atoms, 192 k-points) on 16 vCPUs, summing to 4.2 h.", "r²SCAN single point, 5 runs (spin-polarised, light settings): from 15 min (35 atoms, 96 k-points) to 31 min (70 atoms, 40 k-points) on 32 vCPUs (Intel Xeon), summing to 1.9 h.", "r²SCAN relaxation, with its SCF unconverged, 2 runs (spin-polarised): 18 min (35 atoms, 81 k-points) and 48 min (70 atoms, 40 k-points) on 16 vCPUs (Intel Xeon).", "r²SCAN relaxation (35 atoms, 81 k-points, spin-polarised, 6 steps): 2.0 h on 32 vCPUs (Intel Xeon).", "r²SCAN relaxation, 2 runs (70 atoms, spin-polarised): 2.3 h (40 k-points, 7 steps) and 3.0 h (45 k-points, 4 steps) on 16 vCPUs (Intel Xeon).", "r²SCAN single point, 11 runs: from 49 s (35 atoms, 80 k-points, light settings) to 9.8 min (70 atoms, 90 k-points, spin-polarised) on 16 vCPUs (Intel Xeon), summing to 65 min.", "r²SCAN relaxation, out of memory (70 atoms, 40 k-points, spin-polarised): 7 s on 32 vCPUs (Intel Xeon).", "r²SCAN single point with band energies (70 atoms, 90 k-points, bands at 100 k-points, spin-polarised): 33 min on 16 vCPUs (Intel Xeon).", "r²SCAN single point with density of states (70 atoms, 24 k-points, 192-point k-mesh for the density of states, spin-polarised): 9.9 min on 16 vCPUs (Intel Xeon).", "r²SCAN+SOC single point with density of states (70 atoms, 24 k-points, 192-point k-mesh for the density of states): 54 min on 16 vCPUs (Intel Xeon).", "Together these used 337 vCPU-hours."]}}